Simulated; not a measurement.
{"formula": "Cu2ZnO4", "space_group": "Fd-3m", "property": "pair of antisites", "of": {"defect": "Cu and Zn on each other's sites", "charge": 0}, "method": {"name": "r²SCAN supercell, relaxed in a fixed cell", "program": "dft", "known_error": "It wasn't checked against measurement; in our tests larger cells changed it by up to 0.52 eV, and may change it by more where the two atoms aren't neighbours or leave their sites."}, "notes": ["Two nearby atoms of unlike elements, from among Cu and Zn, were exchanged in a ferromagnetic supercell of 84 atoms that repeats every 10.1 Å, and all atoms were relaxed in the fixed cell.", "Only the neutral defect was calculated, though in a crystal with a gap a charged one may cost less.", "The remaining notes are on the crystal's structure and ground state.", "A non-collinear magnetic order, of which none was calculated, may be lower.", "r²SCAN can choose the wrong magnetic order, or give one to a crystal that really has none."], "caution": "The crystal's structure or ground state is in some doubt; see the notes after the results.", "values": {"energy_to_exchange_two_nearby_atoms_eV": 1.35}, "structure": {"origin_choice": 2, "cell": {"a": 8.268}, "sites": [["Cu", "16c", 0, 0, 0], ["Zn", "8b", 0.375, 0.375, 0.375], ["O", "32e", 0.239, 0.239, 0.239]], "relaxed_in": "r²SCAN", "starting_structure": "a calculated one from the Materials Project"}, "ground_state": {"method": "r²SCAN", "program": "dft", "energy_above_hull_meV_per_atom": 0, "magnetic_order": "ferromagnetic"}, "notes_on_the_results": {"notes": ["The pair is Cu–Zn (3.43 Å), whose exchange takes 1.35 eV.", "The mean distance to the atoms that were nearest to each site goes from 1.98 to 2.06 Å with Zn on Cu's site (6 O) and from 1.95 to 1.90 Å with Cu on Zn's site (4 O).", "The exchanged atoms' moments: Cu −0.6 μB, against +1.0 on its own site. Each is counted in a sphere whose size follows the atom's shortest bond, so part of a change can come from that. It changes the crystal's net moment by −4.00 μB. The crystal's gap in r²SCAN is 0.34 eV, and the swap leaves 1.0 empty states in it, about 0.2 eV above the valence band.", "A learned potential (PET-OMat) gave DFT its first guess, and found no other low minimum by pushing the atoms around this pair, leaving aside any in which it goes back.", "The remaining notes are on the crystal's structure and ground state.", "Without a U, the gap in r²SCAN of a compound with moments on an open d shell can be several times too narrow."]}, "run_times": {"this_property": ["The learned potential PET-OMat, relaxations of a supercell with an antisite pair (84 atoms, 1 defect position): 42 s on 16 vCPUs (AMD EPYC).", "r²SCAN relaxation in a fixed cell, 3 runs (84 atoms, 18 k-points, spin-polarised): from 3.1 min to 4.4 min (both of those: 5 steps) on 16 vCPUs (AMD EPYC), summing to 11 min.", "r²SCAN single point, 4 runs (spin-polarised): from 53 s (14 atoms, 360 k-points) to 7.0 min (84 atoms, 60 k-points) on 16 vCPUs (AMD EPYC), summing to 13 min.", "r²SCAN single point (14 atoms, 108 k-points, spin-polarised): 17 s on 4 vCPUs (AMD EPYC).", "Together these used 6.8 vCPU-hours.", "Its runs, timed or not, include those on the perfect crystal."]}}